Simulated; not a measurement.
{"formula": "LaGaO3", "space_group": "Pnma", "property": "phonon spectrum", "method": {"name": "harmonic phonons by finite displacements in r²SCAN", "program": "The DFT code for the forces and phonopy 4.13 for the interpolation, with our own scripts for the force constants and sums", "known_error": "In our tests of r²SCAN on insulators without moments, the highest optical frequency at Γ, without any longitudinal shift, was typically 1.3% from the measured one (91 crystals) and the entropy at 298 K 1.2% (62), with nine in ten within about 6 and 4%, but one soft polar mode was 30% too low."}, "notes": ["The force constants are from frozen waves at 8 distinct wavevectors, on a superlattice that is at least 11 Å across.", "The LO–TO splitting is from Born charges and ε∞ found by perturbation theory with r²SCAN.", "The sums over the modes are given whether or not the crystal survives to each temperature, and leave out anharmonicity and thermal expansion.", "An instability between the calculated wavevectors could be missed, as could a weak one to a uniform strain.", "The Debye temperature is that of a Debye spectrum with the same mean frequency, and can lie far from the usual one, which rests on the sound waves.", "The dispersion's lines are in the reciprocal axes of the conventional cell, and run from Γ up to the wave that doubles the primitive cell. A point with * is interpolated, which is least sure for the lowest branches, and can make a real mode imaginary. At ζ = 0 the longitudinal modes have their shift for that direction.", "Wavevectors q are in the reciprocal axes of the conventional cell.", "The remaining notes are on the crystal's structure and ground state.", "The gap in r²SCAN is typically 20 to 30% too narrow, by our tests."], "values": {"has_imaginary_modes": false, "highest_frequency_cm-1": 708, "optical_frequencies_at_gamma_cm-1": [65, 84, 104, 105, 111, 122, 124, 135, 140, 149, 149, 159, 166, 166, 168, 174, 176, 195, 236, 237, 252, 262, 266, 270, 270, 280, 281, 290, 292, 293, 293, 309, 322, 322, 331, 332, 350, 355, 399, 399, 407, 408, 410, 410, 426, 444, 503, 514, 546, 558, 566, 574, 582, 600, 618, 682, 708], "frequencies_at_zone_boundary_cm-1": {"q = (0, 1/2, 0)": [56, 56, 73, 73, 114, 114, 115, 115, 121, 121, 125, 125, 144, 144, 168, 168, 170, 170, 188, 188, 210, 210, 240, 240, 258, 258, 277, 277, 282, 282, 289, 289, 307, 307, 310, 310, 332, 332, 343, 343, 402, 402, 403, 403, 429, 429, 470, 470, 481, 481, 509, 509, 563, 563, 591, 591, 630, 630, 700, 700], "q = (0, 0, 1/2)": [76, 76, 87, 87, 96, 96, 112, 112, 121, 121, 132, 132, 170, 170, 173, 173, 186, 186, 194, 194, 218, 218, 222, 222, 253, 253, 268, 268, 269, 269, 290, 290, 306, 306, 318, 318, 320, 320, 374, 374, 377, 377, 383, 383, 464, 464, 496, 496, 499, 499, 514, 514, 535, 535, 563, 563, 671, 671, 690, 690], "q = (1/2, 0, 1/2)": [78, 78, 89, 89, 101, 101, 108, 108, 111, 111, 139, 139, 165, 165, 168, 168, 197, 197, 210, 210, 241, 241, 248, 248, 261, 261, 286, 286, 287, 287, 300, 300, 302, 302, 337, 337, 345, 345, 346, 346, 381, 381, 393, 393, 404, 404, 500, 500, 519, 519, 555, 555, 567, 567, 580, 580, 629, 629, 674, 674], "q = (1/2, 0, 0)": [83, 83, 85, 85, 101, 101, 121, 121, 122, 122, 132, 132, 165, 165, 192, 192, 197, 197, 204, 204, 208, 208, 251, 251, 268, 268, 268, 268, 284, 284, 293, 293, 303, 303, 321, 321, 328, 328, 364, 364, 380, 380, 412, 412, 464, 464, 467, 467, 508, 508, 510, 510, 535, 535, 562, 562, 663, 663, 685, 685], "q = (0, 1/2, 1/2)": [83, 83, 90, 90, 97, 97, 110, 110, 116, 116, 120, 120, 168, 168, 180, 180, 197, 197, 201, 201, 219, 219, 228, 228, 235, 235, 243, 243, 274, 274, 294, 294, 296, 296, 309, 309, 349, 349, 353, 353, 378, 378, 386, 386, 496, 496, 504, 504, 506, 506, 514, 514, 518, 518, 526, 526, 686, 686, 686, 686], "q = (1/2, 1/2, 1/2)": [87, 87, 87, 87, 102, 102, 102, 102, 126, 126, 126, 126, 180, 180, 180, 180, 217, 217, 217, 217, 225, 225, 225, 225, 261, 261, 261, 261, 301, 301, 301, 301, 320, 320, 320, 320, 346, 346, 346, 346, 375, 375, 375, 375, 485, 485, 485, 485, 508, 508, 508, 508, 570, 570, 570, 570, 663, 663, 663, 663], "q = (1/2, 1/2, 0)": [87, 87, 87, 87, 100, 100, 100, 100, 124, 124, 124, 124, 180, 180, 180, 180, 199, 199, 199, 199, 235, 235, 235, 235, 269, 269, 269, 269, 272, 272, 272, 272, 310, 310, 310, 310, 362, 362, 362, 362, 387, 387, 387, 387, 485, 485, 485, 485, 510, 510, 510, 510, 525, 525, 525, 525, 680, 680, 680, 680]}, "dispersion_cm-1": {"(ζ, 0, 0)": {"ζ = 0": [0, 0, 0, 65, 84, 104, 105, 111, 124, 125, 135, 140, 149, 159, 166, 167, 168, 174, 176, 186, 195, 237, 237, 260, 262, 266, 270, 270, 281, 290, 292, 293, 293, 309, 322, 322, 331, 332, 350, 355, 399, 399, 407, 408, 408, 410, 426, 444, 482, 503, 522, 546, 558, 574, 582, 600, 618, 640, 682, 708], "ζ = 1/4*": [47, 54, 69, 88, 98, 108, 112, 118, 126, 126, 131, 138, 158, 165, 171, 174, 177, 181, 188, 193, 208, 227, 232, 266, 269, 271, 272, 274, 285, 285, 287, 291, 297, 310, 316, 323, 325, 335, 342, 371, 378, 396, 410, 422, 432, 435, 435, 464, 483, 505, 515, 519, 551, 565, 570, 584, 647, 651, 677, 703], "ζ = 1/2": [83, 83, 85, 85, 101, 101, 121, 121, 122, 122, 132, 132, 165, 165, 192, 192, 197, 197, 204, 204, 208, 208, 251, 251, 268, 268, 268, 268, 284, 284, 293, 293, 303, 303, 321, 321, 328, 328, 364, 364, 380, 380, 412, 412, 464, 464, 467, 467, 508, 508, 510, 510, 535, 535, 562, 562, 663, 663, 685, 685]}, "(0, ζ, 0)": {"ζ = 0": [0, 0, 0, 65, 84, 104, 105, 111, 122, 124, 135, 140, 149, 149, 165, 167, 168, 174, 176, 187, 195, 236, 237, 252, 262, 270, 270, 280, 281, 289, 292, 293, 293, 294, 322, 322, 331, 332, 350, 355, 399, 399, 407, 408, 410, 410, 426, 444, 503, 506, 514, 546, 560, 566, 582, 600, 618, 638, 682, 708], "ζ = 1/4*": [36, 40, 58, 70, 89, 101, 109, 114, 123, 129, 129, 134, 152, 155, 157, 168, 168, 169, 174, 195, 209, 222, 228, 253, 261, 264, 272, 280, 280, 285, 291, 292, 295, 298, 316, 324, 325, 336, 344, 350, 400, 400, 406, 406, 417, 427, 440, 445, 495, 507, 512, 526, 561, 566, 584, 598, 622, 636, 689, 706], "ζ = 1/2": [56, 56, 73, 73, 114, 114, 115, 115, 121, 121, 125, 125, 144, 144, 168, 168, 170, 170, 188, 188, 210, 210, 240, 240, 258, 258, 277, 277, 282, 282, 289, 289, 307, 307, 310, 310, 332, 332, 343, 343, 402, 402, 403, 403, 429, 429, 470, 470, 481, 481, 509, 509, 563, 563, 591, 591, 630, 630, 700, 700]}, "(0, 0, ζ)": {"ζ = 0": [0, 0, 0, 65, 84, 104, 105, 111, 122, 124, 135, 140, 149, 149, 159, 166, 167, 174, 176, 191, 195, 236, 237, 252, 262, 266, 270, 280, 281, 285, 290, 293, 293, 309, 315, 322, 322, 331, 346, 355, 399, 399, 407, 408, 409, 410, 426, 444, 503, 514, 544, 546, 558, 566, 574, 582, 618, 656, 682, 708], "ζ = 1/4*": [46, 54, 78, 89, 90, 92, 109, 121, 124, 129, 132, 132, 154, 158, 159, 162, 174, 176, 185, 186, 213, 221, 236, 242, 261, 267, 270, 272, 273, 281, 282, 290, 299, 300, 322, 326, 332, 338, 341, 342, 382, 397, 401, 403, 426, 431, 448, 474, 514, 516, 525, 544, 544, 552, 555, 571, 658, 661, 679, 704], "ζ = 1/2": [76, 76, 87, 87, 96, 96, 112, 112, 121, 121, 132, 132, 170, 170, 173, 173, 186, 186, 194, 194, 218, 218, 222, 222, 253, 253, 268, 268, 269, 269, 290, 290, 306, 306, 318, 318, 320, 320, 374, 374, 377, 377, 383, 383, 464, 464, 496, 496, 499, 499, 514, 514, 535, 535, 563, 563, 671, 671, 690, 690]}}, "density_of_states": {"bin_width_cm-1": 40, "percent_of_modes": [0, 3, 12, 6, 10, 8, 8, 11, 7, 6, 3, 3, 8, 5, 3, 0, 4, 2]}, "mean_frequency_cm-1": 314, "mean_frequency_by_element_cm-1": {"La": 132, "Ga": 242, "O": 399}, "debye_temperature_of_the_mean_frequency_K": 602, "widest_gap_cm-1": 18, "branch_groups": [{"branches": 56, "range_cm-1": [0, 600], "kinetic_energy_percent": {"O": 57, "La": 21, "Ga": 21}}, {"branches": 4, "range_cm-1": [618, 708], "kinetic_energy_percent": {"O": 96}}], "zero_point_energy_meV_per_atom": 58.4, "vibrational_free_energy_meV_per_atom": {"50 K": 58, "100 K": 56, "200 K": 46, "298 K": 28, "600 K": -66, "1000 K": -247}, "vibrational_entropy_J_per_K_mol_atoms": {"50 K": 1.4, "100 K": 5.4, "200 K": 14.2, "298 K": 21.6, "600 K": 37.0, "1000 K": 49.3}, "isochoric_heat_capacity_J_per_K_mol_atoms": {"50 K": 3.2, "100 K": 8.9, "200 K": 16.5, "298 K": 20.2, "600 K": 23.5, "1000 K": 24.4}, "isochoric_specific_heat_at_298_K_J_per_g_K": 0.393, "mean_on_site_force_constant_N_per_m": {"La": 186, "Ga": 275, "O": 172}, "rms_displacement_along_one_axis_at_298_K_Å": {"La": 0.07, "Ga": 0.058, "O": 0.082}, "rms_displacement_along_one_axis_at_0_K_Å": {"La": 0.033, "Ga": 0.034, "O": 0.057}, "rms_displacement_by_axis_at_298_K_Å": {"La": {"a": 0.073, "b": 0.069, "c": 0.069}, "Ga": {"a": 0.058, "b": 0.059, "c": 0.058}, "O": {"a": 0.085, "b": 0.08, "c": 0.08}}}, "structure": {"cell": {"a": 5.501, "b": 7.782, "c": 5.523}, "sites": [["La", "4c", 0.0203, 0.25, 0.4947], ["Ga", "4a", 0, 0, 0], ["O", "4c", -0.0086, 0.25, 0.9307], ["O", "8d", 0.2262, 0.5371, 0.7267]], "relaxed_in": "r²SCAN", "starting_structure": "a measured one from the Crystallography Open Database"}, "ground_state": {"method": "r²SCAN", "program": "dft", "energy_above_hull_meV_per_atom": 0, "magnetic_order": "none"}, "notes_on_the_results": {"notes": ["The optical frequencies at Γ are without the shift of the longitudinal modes, which takes none above the highest.", "The zone's boundary is listed only where a wave doubles the cell. The softest mode there has 71% of its kinetic energy on La and 20% on O, and moves the atoms mostly along a."]}, "run_times": {"this_property": ["r²SCAN single point, 21 runs (20 atoms, 32 k-points): 10 to 20 s each on 4 vCPUs (AMD EPYC), summing to 6.2 min.", "r²SCAN single point, 60 runs (40 atoms, 16 k-points): 10 to 34 s each on 16 vCPUs, summing to 14 min.", "r²SCAN DFPT permittivity and Born charges with their ground state (20 atoms, 36 k-points, further k-points of its own for the field's response): 10 s on 16 vCPUs (AMD EPYC).", "phonopy, phonon spectrum and thermal properties from given force constants (20 atoms): 11 s on 4 vCPUs (Intel Xeon).", "phonopy, phonon density of states from given force constants (20 atoms): 3 s on 4 vCPUs (AMD EPYC).", "phonopy, phonon dispersion from given force constants (20 atoms): 2 s on 4 vCPUs (AMD EPYC).", "Together these used 4.1 vCPU-hours."]}}